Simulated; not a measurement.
{"formula": "Mo4Fe25", "space_group": "I-43m", "property": "electric field gradients and quadrupole couplings", "method": {"name": "r²SCAN", "program": "dft", "known_error": "In our tests on 74 crystals, none a known magnet or with a U, 83 quadrupole couplings lay typically 10% from the measured ones, but small ones can be far off, and in four salts with nearly degenerate d orbitals Fe's Mössbauer splittings were mostly 1.6 to 3 times too large."}, "notes": ["The gradients are for atoms at rest. Vzz is the tensor's principal value of largest size. A coupling is the size of eQVzz/h, for the isotope's tabulated quadrupole moment Q (Stone, IAEA, INDC(NDS)-0833, 2021). A site's number counts its element's sites in the structure's order.", "The gradients are those of the magnetic state, whose order, uneven filling of the orbitals or slight distortion can give a site a gradient or an asymmetry that the structure's symmetry forbids. Where it makes a site's atoms differ, the largest is given. An NQR line leaves out the hyperfine field of that order, which would split it.", "The remaining notes are on the crystal's structure and ground state.", "r²SCAN puts the magnetic metals Cr, Fe and Co too low in energy beside many of their compounds, so one that has been made can seem unstable, most of all where that element is among its competing phases.", "r²SCAN can give a metal moments that are too large, or that the real one lacks, and can choose the wrong order."], "caution": "Some of these results are doubtful; see the notes after them.", "structure": {"cell": {"a": 8.949}, "sites": [["Mo", "8c", 0.181, 0.181, 0.181], ["Fe", "2a", 0, 0, 0], ["Fe", "24g", 0.0943, 0.0943, 0.718], ["Fe", "24g", 0.1372, 0.1372, 0.4592]], "relaxed_in": "r²SCAN", "starting_structure": "a calculated one from the Materials Project"}, "values": {"sites": {"Mo": {"Vzz_1e21_V_per_m2": 1.41, "asymmetry": 0.0, "Vzz_axis": "along ⟨111⟩ (towards a neighbouring Fe)", "isotope": "95Mo", "quadrupole_coupling_size_MHz": 0.753, "highest_NQR_line_MHz": 0.226}, "Fe1": {"Vzz_1e21_V_per_m2": 0.0}, "Fe2": {"Vzz_1e21_V_per_m2": -3.04, "asymmetry": 0.31}, "Fe3": {"Vzz_1e21_V_per_m2": -1.09, "asymmetry": 0.38}}}, "ground_state": {"method": "r²SCAN", "program": "dft", "energy_above_hull_meV_per_atom": 137, "magnetic_order": "ferrimagnetic"}, "notes_on_the_results": {"notes": ["Among the atoms of Mo, Vzz lies along 4 different directions.", "By Löwdin's projections, Mo's d orbitals hold 5.47 electrons, and dxy + dx²−y² − (dxz + dyz)/2 − dz² is +0.06, with z along the axis of Vzz. These counts move charge from anions to cations, so they compare only between sites with like neighbours, and to about 0.03 electron. A positive imbalance makes Vzz more positive, but uneven p orbitals, which aren't counted, often outweigh it.", "At Fe2 and Fe3, a coarser mesh of k-points may change the gradient by up to a quarter, or by 0.04 × 10²¹ V/m² where it is small."]}, "run_times": {"this_property": ["r²SCAN single point with electric field gradients, 2 runs (29 atoms, spin-polarised): 99 s (7×7×7 k-mesh) and 2.2 min (6×6×6 k-mesh) on 16 vCPUs (AMD EPYC).", "r²SCAN single point (29 atoms, 7×7×7 k-mesh, spin-polarised): 2.2 min on 16 vCPUs (AMD EPYC).", "Together these used 97 vCPU-minutes."]}}